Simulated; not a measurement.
{"formula": "Zn2TiON2", "space_group": "Cmc2_1", "property": "effective masses", "method": {"name": "r²SCAN without spin–orbit coupling or phonons, as the bare bands' conductivity masses, averaged over each edge's carriers at 300 K", "program": "The DFT code and BoltzTraP2 26.3.1", "known_error": "In our tests against HSE06 with spin–orbit coupling, r²SCAN's mean masses were 8% off for the electrons of 12 semiconductors and 13% off for the holes of nine, which were mostly too light."}, "notes": ["A carrier's mass is the harmonic mean over directions.", "The distance to the next band is the least at one k-point, among the states within 0.1 eV of the edge.", "Coordinates of k are in the reciprocal axes of the conventional cell.", "The remaining notes are on the crystal's structure and ground state.", "The gap in r²SCAN is typically 20 to 30% too narrow, by our tests."], "values": {"electron_mass_mₑ": 1.4, "electron_masses_by_direction_mₑ": {"along c": 0.78, "along a": 2.0, "along b": 2.6}, "electron_density_of_states_mass_mₑ": 1.5, "effective_density_of_conduction_states_at_300_K_per_cm3": 4.5e+19, "conduction_bottom_at": "zone-boundary point k = (1, 0, 0)", "distance_to_the_next_conduction_band_eV": 0.34, "hole_mass_mₑ": 1.7, "hole_masses_by_direction_mₑ": {"along a": 0.97, "along c": 1.6, "along b": 7.0}, "hole_density_of_states_mass_mₑ": 3.0, "effective_density_of_valence_states_at_300_K_per_cm3": 1.3e+20, "valence_top_at": "near k = (1, 0.15, 0)", "distance_to_the_next_valence_band_eV": 0.2}, "structure": {"cell": {"a": 9.656, "b": 5.635, "c": 5.343}, "sites": [["Zn", "8b", 0.1786, 0.1464, 0], ["Ti", "4a", 0, 0.3331, 0.4812], ["O", "4a", 0, 0.3497, 0.8424], ["N", "8b", 0.1566, 0.1797, 0.3675]], "relaxed_in": "r²SCAN", "starting_structure": "a calculated one, made by putting other elements into a structure from the Materials Project or the Crystallography Open Database and relaxing it with the learned potential PET-OMat"}, "ground_state": {"method": "r²SCAN", "program": "dft", "energy_above_hull_meV_per_atom": 18, "magnetic_order": "none"}, "notes_on_the_results": {"notes": ["The valence band comes within 0.02 eV of its top at the zone-boundary point k = (1, 0, 0) too."]}, "run_times": {"this_property": ["r²SCAN single point with band energies, 2 runs (12 atoms, 72 k-points): 8 s (bands at 1 k-point) and 17 s (bands at 72 k-points) on 4 vCPUs (AMD EPYC).", "r²SCAN single point with band energies, 4 runs (12 atoms, 72 k-points): from 11 s (bands at 244 k-points) to 17 s (bands at 320 k-points) on 16 vCPUs (AMD EPYC), summing to 56 s.", "BoltzTraP2, band interpolation and Boltzmann transport (12 atoms, 4 bands, 533 irreducible k-points): 5 s on 4 vCPUs (Intel Xeon).", "Together these used 17 vCPU-minutes."]}}